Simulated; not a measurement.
{"formula": "YMo2Si2C", "space_group": "P4/mmm", "property": "orbital make-up of the electronic states", "method": {"name": "r²SCAN, with Löwdin's projections of the states", "program": "our DFT code", "known_error": "In our tests on 61 crystals, our DFT code and VASP agreed within 0.05 eV on a centre and 1 point on a share nine times in ten, but another choice of orbitals often changes a share by 10 to 60% of itself, and typically moves a centre by 0.1 eV, or by 0.3 for an early metal's d and 0.7 for a metal's p."}, "notes": ["Our DFT code projects the states on free atoms' orbitals, made orthogonal by Löwdin's method, and our own script averages over energy, so counts and shares are approximate.", "A shell's centre is the mean energy of the middle 80% of its filled states, over all its element's atoms, and its marks are the means around their 10% and 90% points. Its count includes its share of the bonds, so a formally empty shell has one too.", "Energies are from the Fermi level, and states are counted down to −17 eV. A shell may have gaps between its marks, so its centre is a mean and needn't be a level. Weight in a distant band can pull a mark far out, and the centre too.", "Densities of states are of both spins, and are converged to about 5%, except beside narrow peaks and in dips. Those at the Fermi level are averaged over about 0.1 eV, so beside a steep edge they take in its tail.", "The rest of the states lies in shells that aren't named, such as most elements' outer s, or in no orbital, as between the atoms. Most metals' empty p shells aren't projected on, so their neighbours' counts and shares take in part of that weight.", "The d shell of Y is wide enough to take in part of the neighbours' states, so its weight in the filled states and at the Fermi level can be too high."], "values": {"filled_shells": {"Y 4d": {"electrons_per_atom": 2.0, "centre_eV": -3.21, "lower_mark_eV": null, "upper_mark_eV": -0.7}, "Mo 4d": {"electrons_per_atom": 5.3, "centre_eV": -3.18, "lower_mark_eV": -7.2, "upper_mark_eV": -0.7}, "Si 3p": {"electrons_per_atom": 2.8, "centre_eV": -3.78, "lower_mark_eV": -7.2, "upper_mark_eV": -1.5}, "C 2p": {"electrons_per_atom": 3.1, "centre_eV": -4.45, "lower_mark_eV": -6.1, "upper_mark_eV": -2.0}}, "states_at_the_fermi_level_per_eV_per_atom": 0.46, "mean_states_per_eV_per_atom_in_ranges_from_the_fermi_level": {"−1.5 to 0 eV": 0.48, "−0.3 to 0 eV": 0.46, "0 to 0.3 eV": 0.46, "0 to 1.5 eV": 0.52}, "shares_at_the_fermi_level_percent": {"Mo 4d": 63, "Si 3p": 14, "Y 4d": 12, "C 2p": 7, "the rest": 5}, "states_at_the_fermi_level_per_eV_per_atom_of_its_element": {"Y 4d": 0.33, "Mo 4d": 0.86, "Si 3p": 0.19, "C 2p": 0.19}}, "structure": {"cell": {"a": 4.201, "c": 5.291}, "sites": [["Y", "1a", 0, 0, 0], ["Mo", "2e", 0, 0.5, 0.5], ["Si", "2h", 0.5, 0.5, 0.2208], ["C", "1b", 0, 0, 0.5]], "relaxed_in": "r²SCAN", "starting_structure": "a calculated one from the Alexandria database"}, "ground_state": {"method": "r²SCAN", "program": "our DFT code", "energy_above_hull_meV_per_atom": 72, "magnetic_order": "none"}, "notes_on_the_results": {"notes": ["Part of Y 4d lies far down, among the s bands, which pull its lower mark down to −8.6 eV, so that isn't given as a value.", "Within 1.5 eV of the Fermi level the density of states, per eV and atom and averaged over about 0.1 eV, is highest (0.91) at +0.50 eV. It stays above half of that from −0.13 to +0.78 eV. Within 1.5 eV of the Fermi level it is lowest (0.32) at −0.75 eV."]}, "run_times": {"this_property": ["Our DFT code, r²SCAN single point with density of states (6 atoms, 567 k-points, 3,328-point k-mesh for the density of states): 26 s on 4 vCPUs (AMD EPYC)."]}}